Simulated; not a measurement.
{"property": "capture of carriers at a defect's level", "host": "β-Ga₂O₃", "formula": "Ga2O3", "space_group": "C2/m", "defect": "Se on a site of O", "symbol": "Se_O", "level": "(+4/+3)", "lies_on": "site 2 of O's 3 kinds (4 Ga at a mean 2.01 Å in the crystal)", "method": "Every value is calculated by DFT, and not measured, in our plane-wave PAW DFT code. Each is under its method's name: the screened hybrid HSE06; DD-r²SCAN, which is r²SCAN with a share of 1/ε∞ = 0.265 of unscreened exact exchange; the middle-range hybrid HISS; or plain r²SCAN, whose gap is too narrow. The cell has 170 sites, on r²SCAN's lattice, with one mean-value k-point and smooth cutoffs centred on 510 eV (HSE06 and HISS) and 540 eV (DD-r²SCAN and r²SCAN). Each charge's start came from a search of many sites, shapes and spins in r²SCAN and HSE06. HSE06 relaxed those starts. To find two states that a downhill path joins, one charge's structure is then given the other charge and relaxed. Each method relaxed both states at those spins, and followed each along the line through the minima, with closed shells kept unpolarised. Lower electronic states were searched for at both minima's structures, and not at the other points. The points take a looser SCF tolerance than the default, which moved a test's energy by under 0.2 meV. Where the carrier leaves its orbital on the defect, the difference of the two curves is extended as a straight line. Levels have Kumagai and Oba's correction (Phys. Rev. B 89, 195205), and count from that method's own band edges. The ions beyond the cell are added, as a second vibration that a point charge displaces, to the relaxation energies, Huang–Rhys factors, light, barriers and cross-sections. Cross-sections follow Alkauskas, Yan and Van de Walle (Phys. Rev. B 90, 075202), on each method's anharmonic curves. All take HSE06's electron–phonon coupling with the bands within 26 meV of the edge, uncorrected for the cell's charge, and a point charge's Sommerfeld factor at HSE06's harmonic mean mass. That analysis is by our own code. There is no spin–orbit coupling, dispersion term, vibrational entropy or narrowing of the gap by vibrations.", "lab_check": {"result": "This kind missed most of the marks that were set before it was compared with measurements. Only its levels passed. The figures are HSE06's, mostly for Si, Ge and GaN, and no gate oxide or silicon nitride was checked.", "levels": "Passed in HSE06 and DD-r²SCAN, and missed in the other two. 55 of 57 were found, and missed by 0.13 eV on average (10% of the gap), and by up to 0.67. DD-r²SCAN's missed by 0.13, HISS's by 0.18 and r²SCAN's by 0.28. Differences within a host missed by 0.14 eV, which is 90% of their mean size, though those over 0.2 eV had the right sign in 93% of pairs. The only three in oxides (Ga₂O₃ and ZnO) were all about 0.4 eV too shallow (34 to 71% of their depth). HSE06's gaps of GaN and AlN are 8% too narrow, and the other hybrids' 5 to 16% too wide. Oxides' gaps may be further off.", "relaxation_energies": "Missed. 20 were too large by 0.17 eV on average (53% of the measured mean), as an offset and not a factor, and the other hybrids' were larger still. In GaN about 0.07 eV of that comes from how the measured ones are defined. Changes within a host were good to 28%, and those over 0.1 eV had the right sign in 96% of pairs. Ten phonon energies were 37% too low, largely as they leave out the ions beyond the cell.", "light": "Missed. All 16 energies were too low, by 0.45 eV on average (17%; DD-r²SCAN's missed by 12% and HISS's by 11%) and by up to 1.3 in ZnO, though changes over 0.2 eV within a host all had the right sign. Ten widths in GaN were within 11% on average, but their order was unreliable.", "cross_sections": "Missed badly. 30 of 44 got a value. The 16 that release under three times their relaxation energy were off by a median factor of 10, and by up to 10⁵. The other 14 were off by a median factor of about 6,000, and by up to 10¹⁰ or more, nearly all too low, as were all 7 at attractive centres.", "barriers": "Missed. The cross-sections' own had a value for only 11, which missed by 0.02 eV on average, or as much as their size. Of the 16 classical barriers on the curves, 8 were under 0.1 eV, and the rest were 0.12 to 2.3 eV. So a high barrier or a small cross-section here doesn't show that the real capture is slow."}, "known_error": "A random sample, of 69 levels of 25 defects, was repeated in HSE06 in a cell about twice as large, at one k-point. In gaps over 2 eV the levels moved by 0.3% of the gap on average, the relaxation energies by 1.5% of their mean and the barriers by 5% of theirs. In narrower gaps those were 1.3%, 7% and 27%, the last mostly in a few cases. Cross-sections typically moved under twofold, but at worst by over 10⁵ (in Ge). By the later, fuller set of those repeats, about one in nine distances between the minima, and one in seven Huang–Rhys factors, moved by 10% or more. Searching 26 crossings in all coordinates changed their barriers by about 20% of their mean, and lowered 5 by over 0.1 eV. In a small cell, VASP's HSE06 repeated 172 sums of the two relaxation energies to 0.3% of their mean in the wider gaps, and to 0.5% in the narrower. In one more it ended in another electronic state, and was 55% higher. A barrier that rests on an extended curve is rough. Searching 47 defects again, with three times the random moves, found a state that was over 0.1 eV lower at 5 of their 154 stable charges (3%), all in oxides.", "definitions": "Q is the mass-weighted distance along the straight line from the higher charge's minimum (x = 0) to the lower's (x = 1). A charge's relaxation energy is its energy at the other's structure above its own minimum. Its phonon energy is from the cell's curvature along Q about that minimum, and its Huang–Rhys factor counts the phonons in its relaxation. A barrier on the curves is the least classical energy at which the two states meet, with the carrier at its band's edge. Tunnelling or a crossing off the line can make a real activation energy far lower, and a repulsive centre's field adds to it. Marcus's is (released − λ)²/4λ, for the mean relaxation energy λ, where the two are within twofold. A capture is inverted if it releases more than the final charge's relaxation energy. Light's energies are vertical ones, between the level and that band's edge. They're given where they lie in the gap and both charges keep the carrier on the defect, and don't show that it glows. A width is at half height, for a Gaussian. It takes one vibration along the line for all those in the cell, and so is narrower than they would give wherever soft and stiff ones both take part. A cross-section is for direct capture by many phonons alone, into one final structure, and is the coefficient over √(3kT/m), with the density-of-states mass. It leaves out capture through excited or hydrogen-like states, other vibrations, Auger capture and light, so a real one can be far larger. The carrier is taken to be in its band, though many oxides trap holes by themselves. A host's atom between the sites, with an empty site beside it, has sometimes just swung aside by about 1 Å, with its bonds whole. A small v is a vacancy.", "notes_with_values_in_HSE06_unless_they_name_another_method": ["In this host HSE06 traps a hole with no defect, about 0.24 eV from its band's edge. So a defect binds one only by as much as its level is deeper than that.", "Some of these results are doubtful; see the notes after them."], "band_gap_eV": {"HSE06": 4.21, "DD-r²SCAN": 5.54, "HISS": 5.39, "r²SCAN": 3.02}, "level_above_valence_band_eV": {"HSE06": 2.29, "DD-r²SCAN": 2.93, "HISS": 3.02, "r²SCAN": 1.28}, "distance_between_the_minima_u½Å": {"HSE06": 3.88, "DD-r²SCAN": 4.0, "HISS": 4.22, "r²SCAN": 3.71}, "longest_move_of_an_atom_Å": {"HSE06": 0.35, "DD-r²SCAN": 0.36, "HISS": 0.37, "r²SCAN": 0.35}, "part_of_each_relaxation_energy_from_ions_beyond_the_cell_eV": 0.3, "states": [{"charge": 4, "net_spin_μB": 0, "structure_in_HSE06": "One Ga lies between the sites, with 4 O at 1.80 to 2.04 Å. One Ga lies between the sites, with 4 O at 1.81 to 2.06 Å and 1 Se at 2.41 Å. One Se lies between the sites, with 2 O at 1.76 Å and 1 Ga at 2.41 Å. A 4-fold site of Ga is empty, 1.05 Å from the Ga, 4.27 Å from the Ga and 2.07 Å from the Se. A 6-fold site of Ga is empty, 4.27 Å from the Ga, 1.17 Å from the Ga and 1.29 Å from the Se. A 4-fold site of O is empty, 2.90 Å from the Ga, 2.67 Å from the Ga and 1.46 Å from the Se.", "relaxation_energy_eV": {"HSE06": 2.04, "DD-r²SCAN": 2.18, "HISS": 2.31, "r²SCAN": 1.76}, "phonon_energy_meV": {"HSE06": 32, "DD-r²SCAN": 32, "HISS": 32, "r²SCAN": 32}, "Huang_Rhys_factor": {"HSE06": 57.0, "DD-r²SCAN": 62.0, "HISS": 67.0, "r²SCAN": 49.0}}, {"charge": 3, "net_spin_μB": 1, "structure_in_HSE06": "One Ga lies between the sites, with 4 O at 1.81 to 2.15 Å and 1 Se at 2.35 Å. One Se lies between the sites, with 2 O at 1.93 to 1.94 Å and 1 Ga at 2.35 Å. A 6-fold site of Ga is empty, 1.07 Å from the Ga and 1.30 Å from the Se. A 4-fold site of O is empty, 2.62 Å from the Ga and 1.64 Å from the Se. The two empty sites are 2.01 Å apart. Those two atoms are 2.35 Å apart. Of the host's other atoms, these have drawn together: Ga–Ga from 3.62 to 2.79 Å and Ga–O from 3.30 to 2.04 Å.", "relaxation_is_a_rough_one_from_an_extended_curve_in": "HSE06, DD-r²SCAN, HISS and r²SCAN", "relaxation_energy_eV": {"HSE06": 2.1, "DD-r²SCAN": 2.38, "HISS": 2.47, "r²SCAN": 1.9}, "phonon_energy_meV": {"HSE06": 37, "DD-r²SCAN": 38, "HISS": 38, "r²SCAN": 36}, "Huang_Rhys_factor": {"HSE06": 52.0, "DD-r²SCAN": 58.0, "HISS": 61.0, "r²SCAN": 48.0}}], "electron_capture": {"reaction": "Se_O(+4) + e⁻ → Se_O(+3)", "centre": "attractive", "energy_released_eV": {"HSE06": 1.91, "DD-r²SCAN": 2.61, "HISS": 2.37, "r²SCAN": 1.74}, "barrier_rests_on_an_extended_curve_in": "HSE06, DD-r²SCAN, HISS and r²SCAN", "barrier_on_the_curves_eV": {"HSE06": 0.01, "DD-r²SCAN": 0.01, "HISS": 0.0, "r²SCAN": 0.0}, "Marcus's_barrier_eV": {"HSE06": 0.0, "DD-r²SCAN": 0.01, "HISS": 0.0, "r²SCAN": 0.0}, "absorbed_light_that_frees_the_carrier_eV": {"HSE06": 3.96, "DD-r²SCAN": 4.79, "HISS": 4.69}, "doubts_on_the_cross_section": "The coupling along the line is very weak, as it is where symmetry forbids it, so other vibrations, or a band just past the edge, may carry the capture. An attractive centre often captures much faster through its hydrogen-like states.", "direct_multiphonon_cross_section_at_300_K_cm²": {"HSE06": 1.8e-16, "DD-r²SCAN": 1.8e-16, "HISS": 2.2e-16, "r²SCAN": 1.8e-16}, "its_range_among_the_hybrids_in_decades": 0.1, "in_HSE06": {"coupling_eV_per_u½Å": 0.0007, "coupling_taken_at": "Se_O(+3)", "Sommerfeld_factor_at_300_K": 31.0, "coefficient_at_300_K_cm³_per_s": 3.9e-09, "cross_section_cm²": {"150 K": 4e-16, "450 K": 1e-16}, "its_activation_energy_near_300_K_eV": -0.03}}, "hole_capture": {"reaction": "Se_O(+3) + h⁺ → Se_O(+4)", "centre": "repulsive", "energy_released_eV": {"HSE06": 2.29, "DD-r²SCAN": 2.93, "HISS": 3.02, "r²SCAN": 1.28}, "barrier_on_the_curves_eV": {"HSE06": 0.01, "HISS": 0.09, "r²SCAN": 0.05}, "Marcus's_barrier_eV": {"HSE06": 0.01, "DD-r²SCAN": 0.05, "HISS": 0.04, "r²SCAN": 0.04}, "emitted_light_eV": {"HSE06": 0.25, "DD-r²SCAN": 0.75, "HISS": 0.7}, "no_cross_section": "No usable electron–phonon coupling was obtained."}, "agreement_between_methods": {"the_level_lies": {"in the gap's upper half": "HSE06, DD-r²SCAN and HISS", "in the gap's lower half": "r²SCAN"}, "the_lower_barrier_on_the_curves_is": {"neither, within 0.05 eV or both too high": "HSE06 and r²SCAN", "the electron's": "DD-r²SCAN and HISS"}, "the_electron's_capture_is": {"not inverted": "HSE06, HISS and r²SCAN", "inverted": "DD-r²SCAN"}, "the_hole's_capture_is": {"inverted": "HSE06, DD-r²SCAN and HISS", "not inverted": "r²SCAN"}, "range_of_λ_among_the_hybrids_as_percent_of_its_mean": 14}, "atoms_in_HSE06": {"orbital_that_takes_the_carrier": "By Löwdin's projections at x = 0.5 and one k-point, which can make like atoms differ, it has 44% on Se1 (mostly p), 16% on O2 (mostly p) and 16% on O1 (mostly p), and 2% on the half of the atoms that is furthest from the defect.", "bonds_and_near_distances_that_change_most_Å_from_+4_to_+3": ["Ga5–O2 2.297 → 1.970", "Ga4–O1 2.293 → 1.972", "O11–Ga7 2.373 → 2.158", "Ga6–Se1 3.236 → 3.022", "O12–Ga8 2.357 → 2.147", "O2–Se1 1.758 → 1.945"], "columns": "atom | place at x = 0, in Å from the defect's middle | move to x = 1, in Å | moments at x = 0 and 1, in μB | Bader charges likewise", "nearest_atoms": ["Ga1 | 2.50 -0.01 -1.05 | -0.04 0.00 0.07 | 0.00 0.01 | 1.95 1.95", "Ga2 | -2.37 0.00 1.01 | 0.04 0.00 -0.09 | 0.00 0.01 | 1.87 1.84", "Se1 | -0.44 0.01 -0.44 | -0.08 0.00 -0.15 | 0.00 0.43 | 1.08 0.48", "O1 | -1.13 1.43 -1.20 | 0.04 0.34 0.07 | 0.00 0.19 | -1.18 -1.18", "O2 | -1.12 -1.43 -1.20 | 0.04 -0.35 0.07 | 0.00 0.19 | -1.18 -1.18", "O3 | 2.61 -1.55 -0.12 | -0.01 -0.02 0.02 | 0.00 0.00 | -1.33 -1.33", "O4 | 2.63 1.53 -0.12 | -0.02 0.02 0.02 | 0.00 0.00 | -1.33 -1.33", "O5 | -3.62 0.00 -0.31 | -0.06 0.00 0.01 | 0.00 0.01 | -1.32 -1.33", "O6 | 1.31 -0.01 -2.41 | 0.09 0.01 -0.02 | 0.00 0.01 | -1.31 -1.32", "O7 | -1.85 1.65 1.72 | 0.03 -0.02 -0.02 | 0.00 0.00 | -1.34 -1.34", "O8 | -1.83 -1.65 1.71 | 0.03 0.02 -0.02 | 0.00 0.00 | -1.34 -1.34", "O9 | 4.54 0.00 -1.05 | -0.04 0.00 0.01 | 0.00 0.00 | -1.34 -1.34", "O10 | -3.88 0.00 2.41 | -0.01 0.00 -0.01 | 0.00 0.00 | -1.35 -1.35", "Ga3 | 0.09 1.70 2.41 | -0.01 0.00 -0.01 | 0.00 0.01 | 2.01 2.01", "O11 | 0.21 2.85 0.79 | 0.04 0.14 0.07 | 0.00 0.01 | -1.33 -1.33", "O12 | 0.22 -2.87 0.80 | 0.04 -0.13 0.07 | 0.00 0.01 | -1.33 -1.33", "Ga4 | -1.65 3.13 0.25 | 0.01 0.01 -0.07 | 0.00 0.01 | 2.05 2.06", "Ga5 | -1.63 -3.14 0.25 | 0.01 0.00 -0.06 | 0.00 0.01 | 2.05 2.06", "Ga6 | -1.74 -1.51 -2.99 | 0.02 -0.04 0.10 | 0.00 0.01 | 1.99 1.98", "Ga7 | 0.09 4.68 2.31 | 0.01 -0.04 -0.05 | 0.00 0.00 | 2.05 2.06", "Ga8 | 0.11 -4.68 2.31 | 0.01 0.04 -0.05 | 0.00 0.00 | 2.05 2.06"]}, "curves_in_HSE06": {"columns": "x | Q in u½Å | the cell's energy in eV above its own minimum, of Se_O(+4) | of Se_O(+3). Brackets mark a point that the curve leaves out, as one charge's electrons are changing their state there or before it, and a dash one that wasn't obtained.", "points": ["-1.10 | -4.26 | 2.641 | (4.146)", "-0.83 | -3.21 | 1.422 | (2.938)", "-0.55 | -2.15 | 0.612 | (2.137)", "-0.28 | -1.07 | 0.147 | (1.677)", "0.00 | 0.00 | 0.000 | (1.509)", "0.25 | 0.97 | 0.116 | 1.109", "0.50 | 1.94 | 0.455 | 0.550", "0.75 | 2.91 | 1.004 | 0.148", "1.00 | 3.88 | 1.744 | 0.000", "1.25 | 4.83 | 2.641 | 0.159", "1.48 | 5.72 | 3.606 | 0.614", "1.71 | 6.63 | (4.702) | 1.417", "1.94 | 7.54 | (5.997) | 2.625"]}, "host_crystal": {"primitive_cell_Å": ["0.0000 3.0398 0.0000", "-1.3888 0.0000 5.6410", "6.1283 -1.5199 0.0022"], "supercell_matrix": [[-2, -2, -1], [-4, 1, 0], [1, -1, -2]], "nearest_image_Å": 12.6, "means_over_directions_in_r²SCAN": {"optical_permittivity": 3.78, "static_permittivity": 11.0, "mean_longitudinal_optical_phonon_meV": 80}, "masses_of_one_band_and_valley_in_HSE06": {"electron": {"density_of_states": 0.27, "harmonic_mean": 0.27}, "hole": {"density_of_states": 3.7, "harmonic_mean": 3.6}}}, "notes_on_the_results": {"notes_with_values_in_HSE06_unless_they_name_another_method": ["In Se_O(+4), Se has left its site.", "This Se_O(+3) lies 0.31 eV above the lowest that was found at that charge, which lies on site 1 of O's 3 kinds (3 Ga at a mean 1.91 Å in the crystal). The level between the two charges' lowest states, which needs a change of site, is at 1.98 eV from the valence band's edge.", "In Se_O(+3), Se has left its site.", "Se_O(+3) is never the lowest charge (a negative U), by at least 0.60 eV: +4 and +2 are equal at 1.38 eV from the valence band's edge, though their lowest states and its own aren't all on one kind of site.", "In HSE06, DD-r²SCAN, HISS and r²SCAN the charge correction of Se_O(+4) is large or fits poorly, so the level is less sure."]}, "run_times": ["HSE06 relaxation and search for lower electronic states in our DFT code, 4 runs (170 atoms): 26 to 44 s each on one H100.", "HSE06 in our DFT code: both charges' relaxations, the points of both curves, and the searches for lower electronic states (170 atoms): 226 s on one H100.", "HSE06 relaxation of the perfect supercell, and band edges in the primitive cell, in our DFT code (170 atoms): 19 s on one H200.", "HSE06 electron–phonon couplings with the band edges in our DFT code (170 atoms): 118 s on one H100.", "DD-r²SCAN in our DFT code: both charges' relaxations, the points of both curves, and the searches for lower electronic states (170 atoms): 386 s on one H100.", "DD-r²SCAN relaxation of the perfect supercell, and band edges in the primitive cell, in our DFT code (170 atoms): 17 s on one H200.", "HISS in our DFT code: both charges' relaxations, the points of both curves, and the searches for lower electronic states (170 atoms): 285 s on one H100.", "HISS relaxation of the perfect supercell, and band edges in the primitive cell, in our DFT code (170 atoms): 51 s on one H200.", "r²SCAN in our DFT code: both charges' relaxations, the points of both curves, and the searches for lower electronic states (170 atoms): 1,194 s on 32 vCPUs (AMD EPYC 9755).", "r²SCAN relaxation of the perfect supercell, and band edges in the primitive cell, in our DFT code (170 atoms): 20 s on 32 vCPUs (AMD EPYC)."]}